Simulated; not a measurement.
{"formula": "Mg5Ag2Ga", "space_group": "Pbam", "property": "plasma frequency and Fermi velocity", "method": {"name": "r²SCAN", "program": "The DFT code and BoltzTraP2 26.3.1", "known_error": "In our tests on 28 metals, its plasma frequencies missed the measured ones by 13% in the median and were mostly too high, most of all in the magnets Fe and FeSn, at 1.7 and 2.6 times the measured."}, "notes": ["BoltzTraP2 interpolated the bands from 5584 irreducible k-points. The sums over the Fermi surface are at 300 K, without spin–orbit coupling. The plasma frequency is Drude's, unscreened. All electrons are taken to have one mean free path λ, which isn't calculated. Correlations that make electrons heavier are left out."], "values": {"plasma_frequency_eV": 5.1, "rms_fermi_velocity_1e5_m_per_s": 8.08, "resistivity_times_mean_free_path_1e-16_ohm_m2": 16.4, "lowest_plasma_frequency_eV": 4.82, "highest_plasma_frequency_eV": 5.31, "resistivity_times_mean_free_path_along_best_axis_1e-16_ohm_m2": 15.5, "resistivity_times_mean_free_path_along_worst_axis_1e-16_ohm_m2": 18.3}, "structure": {"cell": {"a": 5.919, "b": 11.357, "c": 4.548}, "sites": [["Mg", "2a", 0, 0, 0], ["Mg", "4g", 0.121, 0.2648, 0], ["Mg", "4h", 0.1638, 0.6113, 0.5], ["Ag", "4h", 0.141, 0.866, 0.5], ["Ga", "2c", 0, 0.5, 0]], "relaxed_in": "r²SCAN", "starting_structure": "a calculated one from the Alexandria database"}, "ground_state": {"method": "r²SCAN", "program": "dft", "energy_above_hull_meV_per_atom": 29, "magnetic_order": "none"}, "notes_on_the_results": {"notes": ["The plasma frequency is 5.31 eV along c, 5.16 along a and 4.82 along b, with a root mean square of 5.10. On their own k-mesh, these sums have 0.29 states per eV and atom at the Fermi level.", "The resistivity times λ is 15.5 × 10⁻¹⁶ Ω m² along a, 15.7 along c and 18.3 along b, with a harmonic mean of 16.4."]}, "run_times": {"this_property": ["r²SCAN single point with band energies, 17 runs (16 atoms, 168 k-points): from 19 s (bands at 130 k-points) to 75 s (bands at 931 k-points) on 16 vCPUs, summing to 11 min.", "BoltzTraP2, band interpolation and Boltzmann transport, 5 runs (16 atoms): from 10 s (10 bands, 54 irreducible k-points) to 42 s (12 bands, 2,070 irreducible k-points) on 4 vCPUs (AMD EPYC), summing to 93 s.", "BoltzTraP2, band interpolation and Boltzmann transport (16 atoms, 12 bands, 5,584 irreducible k-points): 1.9 min on 32 vCPUs (AMD EPYC).", "Together these used 4.0 vCPU-hours."]}}